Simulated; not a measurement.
{"formula": "Pd5Ge", "space_group": "C2/m", "property": "electric field gradients and quadrupole couplings", "method": {"name": "r²SCAN", "program": "our DFT code", "known_error": "In our tests on 74 crystals, 83 quadrupole couplings of various elements lay typically 10% from the measured ones, and within 25% four times in five, though small ones can be far off."}, "notes": ["The gradients are for atoms at rest. Vzz is the tensor's principal value of largest size. A coupling is the size of eQVzz/h, for the isotope's tabulated quadrupole moment Q (Stone, IAEA, INDC(NDS)-0833, 2021). A site's number counts its element's sites in the structure's order.", "At Pd1, Pd2, Pd3 and Pd4, a coarser mesh of k-points may change the gradient by up to a quarter, or by 0.04 × 10²¹ V/m² where it is small."], "caution": "Some of these results are doubtful; see the notes after them.", "structure": {"cell": {"a": 5.536, "b": 7.731, "c": 8.464, "beta": 98.1}, "sites": [["Pd", "4g", 0, 0.1876, 0], ["Pd", "4i", 0.2553, 0, 0.506], ["Pd", "4i", 0.345, 0, 0.8528], ["Pd", "8j", 0.035, 0.2415, 0.6737], ["Ge", "4i", 0.2269, 0, 0.2073]], "relaxed_in": "r²SCAN", "starting_structure": "a calculated one from the Materials Project"}, "values": {"sites": {"Pd1": {"Vzz_1e21_V_per_m2": 3.6, "asymmetry": 0.45, "isotope": "105Pd", "quadrupole_coupling_size_MHz": 57.4, "highest_NQR_line_MHz": 16.6}, "Pd2": {"Vzz_1e21_V_per_m2": 3.73, "asymmetry": 0.2, "isotope": "105Pd", "quadrupole_coupling_size_MHz": 59.5, "highest_NQR_line_MHz": 17.7}, "Pd3": {"Vzz_1e21_V_per_m2": 5.05, "asymmetry": 0.12, "isotope": "105Pd", "quadrupole_coupling_size_MHz": 80.6, "highest_NQR_line_MHz": 24.1}, "Pd4": {"Vzz_1e21_V_per_m2": 3.84, "asymmetry": 0.49, "isotope": "105Pd", "quadrupole_coupling_size_MHz": 61.3, "highest_NQR_line_MHz": 17.6}, "Ge": {"Vzz_1e21_V_per_m2": 3.89, "asymmetry": 0.67, "Vzz_axis": "at 86° to its shortest bond (to Pd)", "isotope": "73Ge", "quadrupole_coupling_size_MHz": 18.4, "highest_NQR_line_MHz": 2.96}}}, "ground_state": {"method": "r²SCAN", "program": "our DFT code", "energy_above_hull_meV_per_atom": 0, "magnetic_order": "none"}, "notes_on_the_results": {"notes": ["By Löwdin's projections, Ge's p orbital along the axis of Vzz holds 0.87 electrons, and the two across it 0.91 each on average. These counts move charge from anions to cations, so they compare only between sites with like neighbours, and to about 0.03 electron. In our tests an imbalance of under 0.2 electron followed the gradient poorly.", "The gradient at Pd1, Pd2, Pd3 and Pd4 is what is left of large parts that cancel. In our repeats of gradients over 0.3 × 10²¹ V/m² that passed our other checks, our DFT code's and VASP's sizes differed by over a quarter at 3 of 36 sites of Pd and 12 of 55 of Pt."]}, "run_times": {"this_property": ["Our DFT code, r²SCAN single point with electric field gradients, 2 runs (12 atoms): 14 s (540 k-points) and 19 s (1,152 k-points) on 16 vCPUs (AMD EPYC).", "Our DFT code, r²SCAN single point (12 atoms, 540 k-points): 22 s on 16 vCPUs (AMD EPYC).", "Together these used 15 vCPU-minutes."]}}